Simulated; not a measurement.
{"formula": "TaV2Mn3", "space_group": "P4/mmm", "property": "relaxed structure and formation energy", "method": {"name": "r²SCAN", "program": "dft", "known_error": "On magnetic metals in our tests, it missed measured formation enthalpies by 0.08 eV per atom and volumes by 2% on average. Its competing phases and elements may have used any of our builds. Put on one zero, their energies agreed within 0.13 meV per atom in nine of ten, but about one magnetic run in fifty ended in another state."}, "notes": ["A learned potential took the relaxation's first steps, and DFT finished it. No distortion of lower symmetry was looked for, except any that an order of spins or orbitals brings, so the crystal may be unstable against one.", "The values with spin–orbit coupling rest on a further run, with no atom moved and the spins started along c. All the others leave it out.", "The hull is built from a list of measured and predicted phases of these elements, in the same method. Most of those were relaxed by a learned potential and then loosely by DFT, which in a few left the potential's cell as it was.", "In our tests the cohesive energies of 22 transition metals missed by 0.4 eV per atom on average, and a compound carries its elements' errors in proportion.", "The states at the Fermi level are averaged over about 0.1 eV.", "A label such as Mn1 counts that element's sites, in the structure's order.", "The formation energy is relative to bcc Ta, bcc V and antiferromagnetic δ-Mn (lower in r²SCAN than its usual form).", "Our list of phases has no other structure of this formula, so none was compared.", "r²SCAN can give a metal moments that are too large, or that the real one lacks, and can choose the wrong order.", "r²SCAN's large moments on V made several metals' volumes over 5% too large in our tests."], "values": {"formation_energy_eV_per_atom": -0.153, "energy_above_hull_meV_per_atom": 40, "cohesive_energy_eV_per_atom": 4.65, "band_gap_eV": 0.0, "states_at_fermi_level_per_eV_per_atom": 0.42, "unenhanced_sommerfeld_coefficient_mJ_per_K2_per_mol_of_atoms": 0.98, "density_g_per_cm3": 8.88, "volume_Å3_per_atom": 13.95, "magnetic_order": "antiferromagnetic", "kind_of_order_is_decided_in_this_method": true, "net_moment_μB_per_formula_unit": 0.0, "formation_energy_with_spin_orbit_eV_per_atom": -0.155, "band_gap_with_spin_orbit_eV": 0.0, "states_at_fermi_level_with_spin_orbit_per_eV_per_atom": 0.42, "dimensions_of_bonding": 3, "is_polar": false, "nearest_neighbours_Å": {"V–Mn": 2.54, "Ta–Mn": 2.77}, "neighbours": {"Ta": "8 Mn at 2.77 Å, 4 Ta at 2.96 Å and 2 V at 3.27 Å", "V": "8 Mn (4 at 2.54 and 4 at 2.58 Å), 5 V (4 at 2.96 and 1 at 3.04 Å) and 1 Ta at 3.27 Å", "Mn1": "8 V at 2.58 Å and 6 Mn (4 at 2.96 and 2 at 2.97 Å)", "Mn2": "4 V at 2.54 Å, 4 Ta at 2.77 Å and 5 Mn (4 at 2.96 and 1 at 2.97 Å)"}, "lowest_mixture_of_other_formulas": [{"formula": "VMn", "space_group": "Pm-3m", "share_of_atoms": 0.667, "formation_energy_eV_per_atom": -0.224, "structure_is_from": "the Materials Project"}, {"formula": "TaMn", "space_group": "Pm-3m", "share_of_atoms": 0.333, "formation_energy_eV_per_atom": -0.131, "structure_is_by_analogy": true}], "energy_above_that_mixture_meV_per_atom": 40}, "structure": {"cell": {"a": 2.955, "c": 9.58}, "sites": [["Ta", "1a", 0, 0, 0], ["V", "2g", 0, 0, 0.3415], ["Mn", "1d", 0.5, 0.5, 0.5], ["Mn", "2h", 0.5, 0.5, 0.1905]], "relaxed_in": "r²SCAN", "before_relaxation": {"source": "a calculated one from the Alexandria database", "space_group": "P4/mmm", "cell": {"a": 2.943, "c": 8.828}, "sites": [["Ta", "1a", 0, 0, 0], ["V", "2g", 0, 0, 0.3388], ["Mn", "1d", 0.5, 0.5, 0.5], ["Mn", "2h", 0.5, 0.5, 0.1791]]}}, "run_times": {"relaxation_and_ground_state": ["The learned potential PET-OMat, first guess at the structure, which DFT may not use (6 atoms): 10 s on 4 vCPUs (AMD EPYC).", "r²SCAN single point, 14 runs (spin-polarised): from 21 s (6 atoms, 128 k-points) to 11 min (12 atoms, 200 k-points, light settings) on 4 vCPUs (AMD EPYC), summing to 35 min.", "r²SCAN single point, 2 runs (12 atoms, 216 k-points, spin-polarised, light settings): 2.3 to 4.2 min each on 16 vCPUs (AMD EPYC).", "r²SCAN relaxation, 3 runs (spin-polarised): from 13 s (6 atoms, 1,024 k-points, 5 steps) to 22 s (12 atoms, 242 k-points, 7 steps) on 16 vCPUs (AMD EPYC), summing to 50 s.", "r²SCAN relaxation (6 atoms, 432 k-points, 7 steps): 18 s on 4 vCPUs (AMD EPYC).", "r²SCAN single point, 37 runs: from 7 s (6 atoms, 392 k-points, light settings) to 38 s (12 atoms, 216 k-points, spin-polarised, light settings) on 4 vCPUs (AMD EPYC), summing to 12 min.", "r²SCAN single point, 3 runs (12 atoms, spin-polarised): from 10 s (200 k-points, light settings) to 18 s (512 k-points) on 16 vCPUs (AMD EPYC), summing to 41 s.", "r²SCAN single point with band energies (12 atoms, 512 k-points, bands at 155 k-points, spin-polarised): 33 s on 16 vCPUs (AMD EPYC).", "r²SCAN single point with density of states (12 atoms, 98 k-points, 784-point k-mesh for the density of states, spin-polarised): 16 s on 16 vCPUs (AMD EPYC).", "r²SCAN+SOC single point with density of states (12 atoms, 98 k-points, 784-point k-mesh for the density of states): 40 s on 16 vCPUs (AMD EPYC).", "Together these used 5.7 vCPU-hours."]}}